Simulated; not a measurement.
{"formula": "SrCu2OSe", "space_group": "Cmcm", "property": "optical response and colour of a metal", "method": {"name": "r²SCAN", "program": "dft", "known_error": "In our tests on 21 metals, its reflectance near 633 nm missed the measured one by 4 percentage points in the median, but by 19 to 28 in copper, TiN and AuAl₂, and in an earlier test by 38 in VN."}, "notes": ["The spectrum is that of independent particles, without local fields or spin–orbit coupling. The free electrons' damping isn't calculated, but taken as 0.1 eV. The transitions between bands are smeared by 0.1 eV, and their lifetimes, which would smooth peaks and dips, are left out.", "A reflectance is a flat surface's at normal incidence, and the colour is that of its mirror reflection in daylight. They and ε are means over polarisations. The film is free-standing and has that mean ε, and the sunlight is AM1.5G. The sphere is far smaller than the wavelength, and a value for a range is a mean over photon energy.", "r²SCAN puts the filled d bands of Cu too high, so any transitions from them begin too low, in a true metal by some tenths of an eV.", "The remaining notes are on the crystal's structure and ground state.", "r²SCAN binds monovalent Cu in oxides too weakly against divalent Cu and the metal, by about 0.1 eV for each Cu atom in our test against measurement. So it makes Cu₂O unstable against CuO and Cu, though the real one is stable.", "r²SCAN puts Cu's and Ag's filled d levels too high, so such a compound's gap is typically 0.6 to 1.1 eV too narrow, and can close."], "caution": "Some of these results are doubtful; see the notes after them.", "values": {"unscreened_plasma_energy_of_free_electrons_eV": null, "polarisation_of_plasmon_and_onset": "none, as they are those of the mean ε", "lowest_plasmon_eV": null, "interband_onset_eV": null, "reflectance_percent": {"450 nm": 32, "550 nm": 31, "633 nm": 29, "650 nm": 29}, "permittivity_at_633_nm": {"ε1": 10, "ε2": 3.9}, "interband_ε2": {"0.5 eV": 3.7, "0.75 eV": 3.6, "1 eV": 3.7, "1.25 eV": 3.3, "1.5 eV": 2.9, "2 eV": 4.2, "3 eV": 5.2, "5 eV": 5.7}, "colour_CIELAB": {"L*": 62, "a*": -3, "b*": -1, "C*": 4}, "sunlight_absorbed_by_an_opaque_piece_percent": 71, "daylight_through_a_10_nm_film_percent": 52, "width_of_hyperbolic_range_eV": 0.0, "absorption_of_a_small_sphere_in_water_um2_per_um3": {"400 to 700 nm": 8.0, "700 to 1350 nm": 2.5}, "mean_interband_ε2_from_800_to_2500_nm": 3.5}, "structure": {"cell": {"a": 3.767, "b": 11.75, "c": 7.24}, "sites": [["Sr", "4c", 0, 0.4666, 0.25], ["Cu", "8f", 0, 0.168, 0.058], ["O", "4a", 0, 0, 0], ["Se", "4c", 0, 0.7375, 0.25]], "relaxed_in": "r²SCAN", "starting_structure": "a calculated one from the Alexandria database"}, "ground_state": {"method": "r²SCAN", "program": "dft", "energy_above_hull_meV_per_atom": 92, "magnetic_order": "none"}, "notes_on_the_results": {"notes": ["In this method it is a semimetal, whose few free carriers depend on how the Fermi level is smeared. Their plasma energy comes out about 0.3 eV (0.4 along a, 0.1 along b and 0.2 along c), which is too rough to count as a value, and the plasmon gets none either.", "Up to 8 eV, the mean ε₂ of the transitions between bands has local peaks of 8.2 at 2.5 eV, 8.2 at 3.8 eV and 6.6 at 6.8 eV. It is already over 1 at 0.3 eV, the lowest energy that is looked at, so no onset is given.", "At 633 nm, by axis, ε is 9.3 + 2.6i along a, 7.9 + 1.5i along b and 14 + 7.5i along c. Depending on the polarisation, it reflects 27% along a, 23% along b and 37% along c, a contrast of 14 points.", "The absorption of a small sphere of it in water has no strong, clear peak between 0.5 and 5 eV, but rises to 38 μm² per μm³ by 5 eV. The sphere's plasmon needs ε₁ near −3.5 and a small ε₂.", "From 7.10 eV to 8 eV, the highest that is looked at, ε₁ is negative for one polarisation and positive for another. But to count as hyperbolic it has to be larger in size than ε₂ in both, and no such range is 0.05 eV wide. Within that stretch it comes nearest at 7.64 eV, where ε is −0.12 + 5.7i along a, 3.5 + 7.2i along b and −1.3 + 5.2i along c."]}, "run_times": {"this_property": ["r²SCAN single point with independent-particle optics (10 atoms, 400 k-points, 129 bands, k·p interpolation between the k-points): 1.9 min on 4 vCPUs (AMD EPYC)."]}}